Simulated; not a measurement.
{"subject": "A step of wet etching: the Al–O bond of Al(OH)₂(H₂O)–OAl(OH)₂(H₂O), attacked in water by NH₃, with 3 further water molecules", "context": "The cluster is a free molecule that stands for one site of Al₂O₃, with no lattice to hold it. A metal starts with at most four neighbours here, fewer than it has in many solids, and so may react far more easily than its film. Its levels include its uptake of water, which is taken to be fast, so they aren't like for like with a nonmetal's. It can take up only the case's own few waters, which it shares with any second metal, so it may still have too few. The etchant is met in ammonia and the SC-1 clean. Clusters and etchants are crossed systematically, so this needn't be a workable etch, and one step's rate isn't a film's etch rate.", "cluster_smiles": "[OH][Al]([OH])(<-[OH2])[O:2][Al:1]([OH])([OH])<-[OH2]", "etchant_smiles": "[NH3:3]", "numbered_atoms": "1 is the centre, 2 leaves it, and 3 or an atom like it attacks. Protons on N, O, S and halogens are free to move, so the names are of the starting forms.", "total_charge": 0, "method": {"search": "A learned potential (OrbMol-v2), with a correction for the solvent that we fitted to DFT, searched at random for the complexes, intermediates and saddles, with protons passing directly or by way of the other molecules. It kept only paths on which the named etchant breaks the named bond, though a water may bind the centre too, and which leave the cluster's other bonds whole. So an attack by another of the molecules, on another bond or on a capping group may be faster. It also left out structures with a further bridge to a metal, which can be much lower. Most of that search ran on a quicker network that we taught to copy the potential, which then refined the lowest. A second search tried more of the waters on each metal, and other ways of sharing them and their protons, at the minima and saddles of the likelier paths, and a third did so again at those that then seemed to decide the barrier. DFT converged those that seemed clearly lower, and ωB97M-V chose among them. B3LYP-D4 binds each of a metal's ligands about 10 kJ/mol more weakly than ωB97M-V. That, and its liking for H₃O⁺, were then allowed for in choosing those forms, the paths and the side wells. All structures are closed shells, so no path by way of radicals, or of the solid's own electrons and holes, was searched.", "structures_and_vibrations": "B3LYP-D4 in PySCF, in a C-PCM continuum of water with SMD's radii (but at least 2 Å for metals), then converged the lowest candidates, followed each saddle downhill to both its ends by relaxations in short steps, and gave the vibrations, by differences of its forces. Its basis is def2-SVP on H to F, and def2-TZVP on heavier atoms without the main groups' f functions, with diffuse functions on N, chalcogens and halogens. Every structure, vibration and energy here is from DFT or beyond. ", "energies": "Final energies are single points by PySCF, in the def2-TZVPD basis with density fitting, in SMD's continuum of water at 25 °C, with SMD18's radii for Br and I and at least 2 Å for each metal. Elements past Kr have def2's scalar-relativistic core potentials, and there is no other relativity, no spin–orbit coupling and no counterpoise correction. The second continuum is C-PCM, with 1.2 times the van der Waals radii (1.32 Å for H, and at least 2.4 Å for metals) and no surface tensions. The values in a vacuum are on the same structures. There most ions with two or more negative charges don't bind their last electrons, which only the basis holds in. CCSD(T) is a composite estimate of its basis limit in a vacuum, with ωB97M-V's solvation energy added: Hartree–Fock in quadruple zeta, MP2's correlation extrapolated from triple and quadruple zeta (both by PySCF), and Psi4's DLPNO-CCSD(T) less its local MP2 in triple zeta, with its normal cut-offs, but for a tight one on pairs and looser ones on triples. The bases are jun-cc-pV(n+d)Z for H, B to F and Al to Cl, cc-pwCVnZ for the d block, and aug-cc-pwCVnZ less its highest diffuse shell for the heavier p block, with core potentials from Cu on. The d block's outer cores and the heavier p block's d shells are correlated, and other cores are frozen. On 14 small reactions of ours, the local approximation was 0.014 eV (0.6% of their mean size) from canonical CCSD(T) on average, and at most 0.04 eV (3%), and bound every complex a little too weakly.", "charges_and_bond_orders": "Charges, Wiberg's bond orders (both in intrinsic atomic orbitals) and frontier levels are ωB97M-V's in SMD. Atoms are numbered by their lines in that point's own structure, and angles are in degrees.", "free_energies": "A free energy adds to each method's energy the zero-point and thermal terms of a rigid rotor and harmonic oscillator, with Grimme's free-rotor entropy for soft modes, at 1 mol/L. Each state is the lowest arrangement that was found for it, with no symmetry number or entropy of conformers, so values are for one bond. Changes of conformer and of hydrogen bonds, the moves of protons away from an intermediate's centre or within the reactants' and products' complexes, and a metal's uptake of water are all taken to be fast.", "barriers_and_rates": "The barrier is the largest rise in free energy along the path, from the separate reactants, their complex, or any intermediate that is reached before that rise's top. B3LYP-D4, with estimated thermal terms, judges which minima off the path are so reached. But where such a minimum seemed deep enough to raise the barrier, and its way in lay within about 30 kJ/mol of that top, ωB97M-V at 25 °C settles it for all methods. Every method's barrier is along the path that is lowest by ωB97M-V, which needn't be its own lowest. Rates are Eyring's, with no tunnelling or recrossing. The continuum is that of pure water at 25 °C at every temperature, which is a rough stand-in for a hot or concentrated bath, and its own entropy is counted in the energy. Bringing molecules together costs a gas's entropy here, so a barrier from the separate reactants probably grows too fast with temperature, by roughly 15 kJ/mol in 100 K, and these rates give no reliable activation energy."}, "known_errors": "These calculations missed their check against measurements, in every method. On 31 measured rates of molecules in water, ωB97M-V's barriers are 13 kJ/mol (17%) off on average, which is over a hundredfold in rate. It orders 49 of 53 clearly different pairs of molecules' rates rightly, but its differences are about as far off as the measured ones are large. Against 19 etch rates of Si, Ge and their compounds, each taken as one site's barrier, it's 27 kJ/mol (30%) off, and orders only 16 of 21 clear pairs rightly, so it doesn't predict selectivities. Its 22 activation energies are 30 kJ/mol (51%) too low on average. No molecule tested an oxidation, fluoride's attack on Si, or any bond of Si or Ge but Si–O, and nothing tested HfO₂, ZrO₂, a low-k film or any III–V compound but AlN. For metals, ωB97M-V's barriers are 15 kJ/mol (29%) too low on average for eight exchanges on dissolved Al and Ga. Against nine etch rates of metals' oxides they are 44 (54%) too low, and order only 8 of 14 clear pairs rightly. In our own tests, three new searches in place of the one, with an earlier and less thorough way of following them up, moved 102 barriers by 4 kJ/mol (6%) on average, 13 of them by over 10, and by at most 26. Converging and vibrating the structures again in a triple-zeta basis on every atom moved 21 smaller cases' barriers by 1.2 kJ/mol (1.4%) on average, and by at most 4. The forces leave out the grid's response. Adding it, on a finer grid, moved 34 structures' free energies by 0.3 kJ/mol on average (0.4% of a typical barrier), and by at most 3.", "separate_reactants": {"about": "The zero of every level is the cluster alone at 1 mol/L, and the etchant together with its waters at 1 mol/L, each in the continuum. The cluster's form has OH(Al) and OH(Al)(Al) in place of the named form's O(Al)(Al) and OH₂(Al), since none was found that is clearly lower by ωB97M-V. Its metal has taken up no more water there, so the other levels include any that it then binds.", "cluster": {"centre": "Al6", "centre's_charge": 1.58, "centre's_neighbours": [{"atoms": "Al6–O5", "group": "OH(Al), which leaves", "length_ang": 1.843, "bond_order": 0.41, "charge": -0.9, "hydrogen_bonds_accepted": 0}, {"atoms": "Al6–O7", "group": "OH", "length_ang": 1.738, "bond_order": 0.66, "charge": -0.99, "hydrogen_bonds_accepted": 0, "angle_from_the_leaving_atom": 109}, {"atoms": "Al6–O8", "group": "OH", "length_ang": 1.74, "bond_order": 0.66, "charge": -0.99, "hydrogen_bonds_accepted": 0, "angle_from_the_leaving_atom": 112}, {"atoms": "Al6–O9", "group": "OH", "length_ang": 1.78, "bond_order": 0.53, "charge": -0.9, "hydrogen_bonds_accepted": 1, "angle_from_the_leaving_atom": 97}], "highest_filled_eV": -10.886, "lowest_empty_eV": 0.419}, "etchant_with_its_waters": {"molecules": "NH₃ + 3 H₂O", "highest_filled_eV": -10.594, "imaginary_modes_counted_as_real_per_cm": ["14i"]}}, "mechanism": "binding first: the metal takes a new group, beside its waters or in place of one, and the bond breaks afterwards", "lowest_path_found": [{"point": "the reactants' complex", "molecules": "Al₂H₇O₇⁻ + NH₄⁺ + 3 H₂O", "free_energy_at_25_C_kJ_per_mol": {"ωB97M-V": -28.5, "PBE0-D3(BJ)": -33.7, "r²SCAN-D4": -36.1, "LC-ωPBE-D3(BJ)": -25.4, "ωB97M-V in C-PCM": -46.5}, "energy_without_thermal_terms_by_ωB97M-V_kJ_per_mol": -111.0, "centre": "Al6", "centre's_charge": 1.54, "centre's_neighbours": [{"atoms": "Al6–O5", "group": "OH(Al), which leaves", "length_ang": 1.815, "bond_order": 0.44, "charge": -0.93, "hydrogen_bonds_accepted": 0}, {"atoms": "Al6–O7", "group": "OH", "length_ang": 1.763, "bond_order": 0.6, "charge": -0.94, "hydrogen_bonds_accepted": 1, "angle_from_the_leaving_atom": 110}, {"atoms": "Al6–O8", "group": "OH", "length_ang": 1.747, "bond_order": 0.65, "charge": -1.01, "hydrogen_bonds_accepted": 0, "angle_from_the_leaving_atom": 106}, {"atoms": "Al6–O9", "group": "OH", "length_ang": 1.763, "bond_order": 0.59, "charge": -0.95, "hydrogen_bonds_accepted": 1, "angle_from_the_leaving_atom": 103}]}, {"point": "saddle 1", "what": "Between the two ends of its descents, Al6–N10 forms.", "unstable_mode_per_cm": "160i", "that_mode_mostly_changes": ["Al6–N10"], "free_energy_at_25_C_kJ_per_mol": {"ωB97M-V": 12.3, "PBE0-D3(BJ)": 9.0, "r²SCAN-D4": 5.6, "LC-ωPBE-D3(BJ)": 16.0, "ωB97M-V in C-PCM": -1.7}, "energy_without_thermal_terms_by_ωB97M-V_kJ_per_mol": -63.8, "centre": "Al6", "centre's_charge": 1.53, "centre's_neighbours": [{"atoms": "Al6–O5", "group": "OH(Al), which leaves", "length_ang": 1.813, "bond_order": 0.43, "charge": -0.9, "hydrogen_bonds_accepted": 0}, {"atoms": "Al6–O7", "group": "OH₂", "length_ang": 1.832, "bond_order": 0.44, "charge": -0.76, "hydrogen_bonds_accepted": 0, "angle_from_the_leaving_atom": 101}, {"atoms": "Al6–O8", "group": "OH", "length_ang": 1.737, "bond_order": 0.67, "charge": -0.98, "hydrogen_bonds_accepted": 0, "angle_from_the_leaving_atom": 115}, {"atoms": "Al6–O9", "group": "OH", "length_ang": 1.751, "bond_order": 0.61, "charge": -0.93, "hydrogen_bonds_accepted": 1, "angle_from_the_leaving_atom": 113}, {"atoms": "Al6–N10", "group": "NH₃", "length_ang": 2.844, "bond_order": 0.13, "charge": -0.83, "hydrogen_bonds_accepted": 1, "angle_from_the_leaving_atom": 71}]}, {"point": "intermediate 1", "what": "an intermediate with the bond whole, and a new group other than water on the metal", "molecules": "Al₂H₁₁NO₇ + 3 H₂O", "free_energy_at_25_C_kJ_per_mol": {"ωB97M-V": -16.2, "PBE0-D3(BJ)": -17.2, "r²SCAN-D4": -23.3, "LC-ωPBE-D3(BJ)": -15.3, "ωB97M-V in C-PCM": -27.2}, "energy_without_thermal_terms_by_ωB97M-V_kJ_per_mol": -104.3, "centre": "Al6", "centre's_charge": 1.49, "centre's_neighbours": [{"atoms": "Al6–O5", "group": "OH(Al), which leaves", "length_ang": 1.943, "bond_order": 0.37, "charge": -0.89, "hydrogen_bonds_accepted": 0}, {"atoms": "Al6–O7", "group": "OH", "length_ang": 1.786, "bond_order": 0.57, "charge": -0.95, "hydrogen_bonds_accepted": 1, "angle_from_the_leaving_atom": 94}, {"atoms": "Al6–O8", "group": "OH₂", "length_ang": 1.875, "bond_order": 0.41, "charge": -0.76, "hydrogen_bonds_accepted": 0, "angle_from_the_leaving_atom": 87}, {"atoms": "Al6–O9", "group": "OH", "length_ang": 1.77, "bond_order": 0.63, "charge": -0.99, "hydrogen_bonds_accepted": 0, "angle_from_the_leaving_atom": 94}, {"atoms": "Al6–N10", "group": "NH₃", "length_ang": 2.041, "bond_order": 0.35, "charge": -0.8, "hydrogen_bonds_accepted": 0, "angle_from_the_leaving_atom": 175}]}, {"point": "saddle 2", "what": "Between the two ends of its descents, Al6–O5 breaks.", "unstable_mode_per_cm": "98i", "that_mode_mostly_changes": ["O5–Al6"], "free_energy_at_25_C_kJ_per_mol": {"ωB97M-V": 21.3, "PBE0-D3(BJ)": 19.8, "r²SCAN-D4": 14.0, "LC-ωPBE-D3(BJ)": 26.2, "ωB97M-V in C-PCM": 6.5}, "energy_without_thermal_terms_by_ωB97M-V_kJ_per_mol": -63.7, "centre": "Al6", "centre's_charge": 1.51, "centre's_neighbours": [{"atoms": "Al6–O5", "group": "OH(Al), which leaves", "length_ang": 2.765, "bond_order": 0.12, "charge": -0.95, "hydrogen_bonds_accepted": 0}, {"atoms": "Al6–O7", "group": "OH", "length_ang": 1.755, "bond_order": 0.6, "charge": -0.96, "hydrogen_bonds_accepted": 1, "angle_from_the_leaving_atom": 83}, {"atoms": "Al6–O8", "group": "OH", "length_ang": 1.774, "bond_order": 0.55, "charge": -0.92, "hydrogen_bonds_accepted": 1, "angle_from_the_leaving_atom": 83}, {"atoms": "Al6–O9", "group": "OH", "length_ang": 1.75, "bond_order": 0.65, "charge": -0.99, "hydrogen_bonds_accepted": 0, "angle_from_the_leaving_atom": 76}, {"atoms": "Al6–N10", "group": "NH₃", "length_ang": 1.976, "bond_order": 0.39, "charge": -0.81, "hydrogen_bonds_accepted": 0, "angle_from_the_leaving_atom": 174}]}, {"point": "the products' complex", "molecules": "AlH₁₁NO₅⁺ + AlH₄O₄⁻ + H₂O", "free_energy_at_25_C_kJ_per_mol": {"ωB97M-V": -4.5, "PBE0-D3(BJ)": 1.9, "r²SCAN-D4": -10.9, "LC-ωPBE-D3(BJ)": -1.1, "ωB97M-V in C-PCM": -14.2}, "energy_without_thermal_terms_by_ωB97M-V_kJ_per_mol": -89.6, "centre": "Al6", "centre's_charge": 1.44, "centre's_neighbours": [{"atoms": "Al6–O5", "group": "OH(Al), which leaves", "length_ang": 4.062, "bond_order": 0, "charge": -0.93, "hydrogen_bonds_accepted": 1}, {"atoms": "Al6–O7", "group": "OH₂", "length_ang": 1.981, "bond_order": 0.34, "charge": -0.72, "hydrogen_bonds_accepted": 0}, {"atoms": "Al6–O8", "group": "OH₂", "length_ang": 1.97, "bond_order": 0.35, "charge": -0.73, "hydrogen_bonds_accepted": 0}, {"atoms": "Al6–O9", "group": "OH₂", "length_ang": 2.005, "bond_order": 0.34, "charge": -0.72, "hydrogen_bonds_accepted": 0}, {"atoms": "Al6–N10", "group": "NH₃", "length_ang": 2.053, "bond_order": 0.34, "charge": -0.8, "hydrogen_bonds_accepted": 0}, {"atoms": "Al6–O11", "group": "OH", "length_ang": 1.817, "bond_order": 0.55, "charge": -1.02, "hydrogen_bonds_accepted": 0}, {"atoms": "Al6–O13", "group": "OH", "length_ang": 1.84, "bond_order": 0.5, "charge": -0.95, "hydrogen_bonds_accepted": 1}]}], "barrier": {"at_25_C_kJ_per_mol": {"ωB97M-V": 49.9, "PBE0-D3(BJ)": 53.5, "r²SCAN-D4": 50.2, "LC-ωPBE-D3(BJ)": 51.6, "ωB97M-V in C-PCM": 53.0}, "range_over_the_methods_kJ_per_mol": 3.6, "that_range_as_percent_of_ωB97M-V's_barrier": 7, "by_ωB97M-V_it_runs": "from the reactants' complex to saddle 2", "its_parts_by_ωB97M-V_kJ_per_mol": {"energy_in_a_vacuum": 70.5, "the_continuum": -23.1, "zero_point_energy": -0.3, "thermal_enthalpy": -2.9, "minus_T_times_entropy": 5.7}, "the_same_rise_by_the_structures'_B3LYP-D4_kJ_per_mol": 58.3}, "rates": [{"celsius": 25, "barrier_by_ωB97M-V_kJ_per_mol": 49.9, "log10_of_the_rate_per_second_with_1_mol_per_L_of_etchant": {"ωB97M-V": 4.1, "PBE0-D3(BJ)": 3.4, "r²SCAN-D4": 4.0, "LC-ωPBE-D3(BJ)": 3.8, "ωB97M-V in C-PCM": 3.5}}, {"celsius": 80, "barrier_by_ωB97M-V_kJ_per_mol": 50.9, "log10_of_the_rate_per_second_with_1_mol_per_L_of_etchant": {"ωB97M-V": 5.3, "PBE0-D3(BJ)": 4.8, "r²SCAN-D4": 5.3, "LC-ωPBE-D3(BJ)": 5.1, "ωB97M-V in C-PCM": 4.9}}], "net_reaction": {"about": "That bond's reaction with the neutral reagent, between separate molecules in the continuum with no explicit water, each at 1 mol/L but for water, which is pure. The form of [OH][Al]([OH])(<-[OH2])[O][Al]([OH])([OH])<-[OH2] that is used has OH(Al) and OH(Al)(Al) in place of the named form's O(Al)(Al) and OH₂(Al), since none was found that is clearly lower by ωB97M-V. The form of [NH2][Al]([OH])([OH])<-[OH2] that is used has NH₃(Al) and OH(Al) in place of the named form's NH₂(Al) and OH₂(Al), since none was found that is clearly lower by ωB97M-V. Against eight measured equilibria, ωB97M-V's net reactions are 28 kJ/mol (109%) too favourable for the four in which HF replaces a borate's OH, and 6 (47%) off on average for the rest.", "smiles": "N + [OH][Al]([OH])(<-[OH2])[O][Al]([OH])([OH])<-[OH2] >> [NH2][Al]([OH])([OH])<-[OH2] + [OH][Al]([OH])([OH])<-[OH2]", "free_energy_at_25_C_kJ_per_mol": {"ωB97M-V": 10.4, "PBE0-D3(BJ)": 13.9, "r²SCAN-D4": 16.5, "LC-ωPBE-D3(BJ)": 10.1, "CCSD(T)": 8.9, "ωB97M-V in C-PCM": 21.7}, "energy_without_thermal_terms_by_ωB97M-V_kJ_per_mol": 21.8}, "starts_in_the_search": 10910, "series": ["M(OH)₂(H₂O)–OM(OH)₂(H₂O), in which what changes is the element M", "Al(OH)₂(H₂O)–OAl(OH)₂(H₂O) with each etchant"], "structures_ang": {"the separate cluster": ["O 0.049 1.513 2.774", "Al 0.644 0.962 1.247", "O 1.900 2.035 0.735", "O 1.195 -0.788 1.272", "O -0.693 0.722 0.037", "Al -0.977 -0.508 -1.306", "O -2.682 -0.808 -1.462", "O -0.432 0.077 -2.851", "O -0.001 -1.826 -0.615", "H -0.659 1.019 3.208", "H 2.317 1.891 -0.125", "H 0.782 -1.362 0.474", "H 2.133 -1.009 1.392", "H -3.151 -1.209 -0.719", "H 0.498 0.324 -2.942", "H -1.387 1.401 0.088", "H 0.463 -2.435 -1.207"], "the reactants' complex": ["O -3.230 0.558 -0.524", "Al -1.856 0.724 0.553", "O -2.112 0.106 2.183", "O -1.133 2.327 0.653", "O -0.586 -0.258 -0.277", "Al -0.306 -0.598 -2.038", "O 0.480 -2.164 -2.235", "O -1.882 -0.514 -2.788", "O 0.847 0.656 -2.491", "N 1.497 2.108 -0.224", "O 0.111 -0.844 3.407", "O 2.299 -2.705 -0.298", "O 1.614 -0.486 1.150", "H -3.970 1.173 -0.442", "H -2.801 -0.564 2.297", "H -1.456 2.958 1.309", "H -0.721 -0.475 3.002", "H -0.096 -2.937 -2.312", "H -2.550 -0.122 -2.189", "H 0.549 2.364 0.149", "H 0.247 -0.367 0.281", "H 2.114 2.924 -0.265", "H 1.890 1.383 0.395", "H 1.369 1.675 -1.173", "H 0.318 -0.255 4.147", "H 1.356 0.569 -3.308", "H 1.661 -2.531 -1.044", "H 3.178 -2.684 -0.705", "H 1.211 -0.696 2.027", "H 1.957 -1.327 0.760"], "saddle 1": ["O 2.509 -1.503 0.927", "Al 1.351 -1.669 -0.391", "O 1.856 -0.681 -1.754", "O 1.083 -3.366 -0.712", "O -0.244 -0.943 0.097", "Al -0.899 0.573 0.846", "O 0.534 1.701 0.665", "O -1.059 0.530 2.576", "O -2.075 1.389 -0.161", "N -2.901 -1.446 0.913", "O -1.323 2.101 -2.655", "O 2.635 0.932 1.982", "O 1.282 1.933 -1.782", "H 2.475 -2.160 1.635", "H 2.699 -0.896 -2.177", "H 0.511 -3.606 -1.453", "H -1.628 3.006 -2.815", "H 0.848 1.869 -0.297", "H -1.684 -0.084 2.981", "H -2.812 -2.286 1.491", "H -0.999 -1.563 0.152", "H -3.389 -1.733 0.061", "H -3.549 -0.831 1.413", "H 1.517 0.968 -1.867", "H -1.651 1.872 -1.743", "H -2.971 1.031 -0.210", "H 3.452 1.361 1.686", "H 1.364 1.470 1.202", "H 0.402 2.027 -2.222", "H 2.667 0.003 1.608"], "intermediate 1": ["O 0.728 -0.759 -2.235", "Al -1.039 -0.695 -2.175", "O -1.899 -0.666 -3.693", "O -1.602 -2.041 -1.200", "O -1.224 0.896 -1.332", "Al -0.388 1.653 0.250", "O -1.300 0.611 1.379", "O 1.231 0.943 -0.374", "O -0.826 3.318 -0.162", "N 0.645 2.389 1.849", "O 2.694 -0.144 1.520", "O 0.415 -1.266 2.394", "O -0.017 -3.292 0.557", "H 1.169 -1.619 -2.195", "H -1.736 0.070 -4.298", "H -1.965 0.056 0.951", "H -2.528 -2.314 -1.240", "H -0.224 -0.577 2.073", "H 1.156 0.258 -1.123", "H -2.029 1.376 -1.578", "H -1.295 3.476 -0.991", "H 0.019 2.935 2.448", "H 1.405 3.021 1.580", "H 1.061 1.670 2.448", "H 1.914 -0.632 1.910", "H 1.869 0.559 0.305", "H 0.282 -2.021 1.770", "H 3.302 -0.830 1.206", "H -0.606 -2.851 -0.116", "H 0.790 -3.522 0.073"], "saddle 2": ["O 1.386 -0.712 -1.468", "Al -0.353 -0.575 -2.102", "O -0.260 0.195 -3.663", "O -1.031 -2.197 -2.033", "O -1.168 0.509 -1.002", "Al 0.476 1.933 0.704", "O 0.219 0.543 1.745", "O 1.667 1.646 -0.578", "O -0.850 3.023 0.365", "N 1.495 3.106 1.925", "O 1.347 -1.795 0.913", "O -2.243 -0.775 1.313", "O -1.081 -3.097 0.473", "H 1.437 -1.245 -0.605", "H 0.299 -0.199 -4.345", "H -0.679 0.157 1.740", "H -0.753 -2.840 -2.700", "H -3.117 -0.832 1.724", "H 2.526 2.088 -0.548", "H -1.680 0.104 -0.277", "H -1.478 2.630 -0.259", "H 0.929 3.393 2.731", "H 1.815 3.970 1.474", "H 2.331 2.650 2.307", "H 0.556 -2.378 0.872", "H 1.655 0.233 -1.167", "H -1.964 -1.701 1.114", "H 0.998 -0.942 1.291", "H -1.094 -2.878 -0.503", "H -1.383 -4.013 0.559"], "the products' complex": ["O -1.619 -0.466 -1.976", "Al -2.359 -1.508 -0.744", "O -2.816 -0.432 0.593", "O -3.665 -2.408 -1.484", "O -1.115 -2.493 0.055", "Al 0.966 0.909 0.829", "O 0.382 -0.886 1.431", "O 0.715 0.270 -1.017", "O -0.976 1.401 0.760", "N 1.319 2.778 0.059", "O 1.114 1.462 2.554", "O 2.848 -1.444 -1.182", "O 2.729 0.415 0.644", "H -0.179 -1.530 0.880", "H -3.672 0.014 0.530", "H 0.044 -0.913 2.338", "H -4.085 -3.108 -0.966", "H -0.183 0.007 -1.393", "H 1.366 -0.420 -1.289", "H -0.584 -3.082 -0.497", "H -1.691 0.678 0.735", "H 0.642 3.492 0.341", "H 1.357 2.799 -0.963", "H 2.231 3.106 0.389", "H 2.977 -0.782 -0.433", "H -1.507 -0.827 -2.866", "H 3.512 -1.215 -1.849", "H -1.251 2.053 0.099", "H 0.299 1.808 2.940", "H 3.199 0.320 1.482"]}, "run_times": ["search by a learned potential (OrbMol-v2) plus a model of solvation (30 atoms): 660 s on 32 vCPUs (Intel Xeon).", "convergence of saddles, with the descents to their ends, by B3LYP-D4 in C-PCM water, in PySCF, 2 runs (30 atoms): 671 to 919 s each on 16 vCPUs (AMD EPYC).", "relaxation of the lowest candidates by B3LYP-D4 in C-PCM water, in PySCF, 4 runs (30 atoms): 129 to 809 s each on 16 vCPUs (AMD EPYC, Intel Xeon).", "search by a learned potential (OrbMol-v2) plus a model of solvation, 10 runs (11 to 30 atoms): 48 to 1,089 s each on 16 vCPUs (AMD EPYC, Intel Xeon).", "vibrations by B3LYP-D4 in C-PCM water, in PySCF, 5 runs (30 atoms): 536 to 792 s each on 32 vCPUs (AMD EPYC).", "def2-TZVPD single points in PySCF, in four functionals in SMD water, and in ωB97M-V also in C-PCM and a vacuum, 6 runs (30 atoms): 467 to 895 s each on 8 vCPUs (AMD EPYC, Intel Xeon).", "relaxation of the lowest candidates by B3LYP-D4 in C-PCM water, in PySCF, 2 runs (17 atoms): 181 to 202 s each on 8 vCPUs (AMD EPYC, Intel Xeon).", "vibrations by B3LYP-D4 in C-PCM water, in PySCF, 2 runs (17 atoms): 223 to 370 s each on 16 vCPUs (AMD EPYC).", "def2-TZVPD single points in PySCF, in four functionals in SMD water, and in ωB97M-V also in C-PCM and a vacuum, 6 runs (4 to 17 atoms): 14 to 396 s each on 4 vCPUs (AMD EPYC).", "relaxation of the lowest candidates by B3LYP-D4 in C-PCM water, in PySCF, 4 runs (4 to 13 atoms): 19 to 145 s each on 4 vCPUs (AMD EPYC, Intel Xeon).", "vibrations by B3LYP-D4 in C-PCM water, in PySCF, 4 runs (4 to 13 atoms): 12 to 184 s each on 4 vCPUs (AMD EPYC, Intel Xeon).", "search by a learned potential (OrbMol-v2) plus a model of solvation, 2 runs (4 to 10 atoms): 14 to 229 s each on 4 vCPUs (AMD EPYC)."]}